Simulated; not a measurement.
{"material": "amorphous Zn₅₇Sn₁₉Ga₁₂In₁₂ oxide", "family": "amorphous oxide semiconductors", "design": {"base": "Zn", "second": "In", "second_percent": 12, "third": "Ga", "third_percent": 12, "fourth": "Sn", "fourth_percent": 19}, "nominal_atomic_percent": {"Ga": 5.19, "In": 5.19, "O": 56.71, "Sn": 8.23, "Zn": 24.68}, "method": "One cell of this glass, which learned potentials quenched from the melt and DFT then relaxed. One cell's values scatter about the glass's. Springs kept the hot anions from pairing. So fast a quench leaves more disorder than a real glass has, and the composition may really crystallise or unmix. VASP then calculated the cells in r²SCAN+rVV10 at one k-point, without spin. A cell counts as relaxed if no force is over 0.15 eV/Å. A learned potential proposes how the ions follow a strain or a field, and directions in which it slides are pinned. That can leave one cell's modulus a fifth too high. The moduli are Voigt's averages, an upper bound. Neighbours are counted within 1.32 times the cation's usual distance to its three nearest anions, and their means are over the cations. The mean bond length averages each kind of bond's median. The formation energy is from the elements' crystals and molecules, whose runs had their own cutoff and k-meshes, with no correction. The electrons' responses are plain r²SCAN's. ε∞ is from our DFT code, by perturbation theory on a 3×3×3 mesh, with the cells as VASP had relaxed them. The ions' part of κ is VASP's, with Born charges from a finite field at one k-point. The spectrum is VASP's, of independent electrons on a 3×3×3 mesh, with the empty bands raised by HSE06's shift. Tauc's line is fitted where α is 30,000 to 200,000 per cm, and no gap is given where it ends well below the cells' lowest transitions. The index is at 633 nm, from our DFT code's ε∞, with that spectrum's dispersion.", "check_against_measurements": {"summary": "Against measurements on dense films and bulk glasses of oxides and oxynitrides, this method's mean error, and its root-mean-square error in a change, were: density 1% low and 5% (45 cases); Young's modulus 18% low and 21% (29 cases); index 1% high and 3% (34 cases); dielectric constant κ 3% low and 37% (76 cases); Tauc gap 13% low and 23% (31 cases, and 1 with no value). Over amorphous materials of all sorts, they were 1% high and 2% for 50 bond lengths, and 1% high and 13% for 53 coordination numbers. No formation energy or thermal conductivity was compared. Those cases had ε∞ from VASP's finite field at one k-point, so the index and κ with our DFT code's ε∞ haven't been compared with measurements.", "properties": {"density": {"bar": "met", "least_change_taken_as_resolved": "12%"}, "Young's modulus": {"bar": "missed, with an error in a change of 21% (23% among films), against a bar of 11% and 64% for predicting no change", "least_change_taken_as_resolved": "26%"}, "refractive index": {"bar": "missed, with an error in a change of 4.1% among films, against a bar of 3.5% and 19% for predicting no change", "least_change_taken_as_resolved": "7%"}, "dielectric constant κ": {"bar": "missed, with an error in a change of 37% (45% among films), against a bar of 15% and 90% for predicting no change", "least_change_taken_as_resolved": "57%"}, "mean bond length": {"bar": "missed, with an error in a change of 2.7% among films, against a bar of 2% and 22% for predicting no change", "least_change_taken_as_resolved": "4%"}, "mean coordination number": {"bar": "missed, with an error in a change of 13% (15% among films), against a bar of 10% and 69% for predicting no change", "least_change_taken_as_resolved": "17%"}}}, "atoms_in_the_cell": {"Ga": 5, "In": 5, "O": 55, "Sn": 8, "Zn": 24}, "density_g_per_cm3": 6.086, "youngs_modulus_gpa": 122.229, "mean_coordination": 4.833, "mean_bond_length_angstrom": 2.022, "formation_energy_ev_per_atom": -1.699, "static_dielectric_constant": 15.716, "refractive_index": 2.119, "bulk_modulus_gpa": 120.403, "shear_modulus_gpa": 45.923, "electronic_dielectric_constant": 4.255, "hse06_gap_between_levels_at_gamma_ev": 2.533, "failures": [], "structure_from_the_learned_potential": {"cubic_cell_side_angstrom": 10.59, "positions_angstrom": {"Ga": [[4.385, 5.716, 9.383], [0.657, 5.857, 5.203], [5.427, 3.21, 4.465], [5.734, 8.192, 4.448], [9.872, 4.108, 10.296]], "In": [[9.739, 0.879, 0.519], [8.35, 3.049, 6.127], [3.774, 2.68, 10.409], [3.332, 0.109, 5.234], [6.992, 10.441, 6.717]], "O": [[6.43, 10.031, 3.476], [2.557, 1.587, 6.719], [7.212, 1.188, 8.283], [9.35, 0.168, 4.304], [3.567, 4.38, 1.027], [0.99, 5.232, 3.507], [0.484, 10.335, 7.832], [1.836, 4.844, 6.267], [7.453, 7.442, 4.611], [5.487, 6.36, 0.104], [4.267, 1.119, 8.806], [9.058, 2.345, 2.025], [9.483, 9.664, 10.018], [5.326, 6.572, 7.958], [0.493, 7.123, 0.594], [3.133, 9.46, 7.146], [6.34, 2.319, 2.934], [0.583, 4.086, 0.974], [7.801, 7.853, 0.626], [8.862, 9.449, 6.55], [2.554, 9.63, 10.072], [7.178, 1.515, 5.37], [6.768, 4.477, 5.185], [8.091, 10.578, 1.592], [6.13, 9.275, 8.56], [4.278, 7.182, 5.118], [9.479, 5.909, 5.718], [9.217, 5.613, 2.471], [6.145, 2.272, 10.549], [0.646, 10.524, 1.555], [10.493, 4.642, 8.625], [5.412, 9.481, 5.793], [4.208, 4.467, 3.598], [4.617, 3.838, 6.132], [10.29, 2.343, 6.569], [4.191, 1.761, 4.28], [8.451, 7.246, 8.505], [2.977, 6.791, 2.074], [9.969, 8.411, 3.004], [9.465, 2.347, 9.688], [6.638, 5.102, 2.402], [3.349, 9.777, 3.231], [5.547, 7.673, 2.642], [1.461, 7.463, 4.928], [5.346, 10.128, 0.75], [1.285, 2.566, 3.717], [8.101, 4.438, 0.018], [3.46, 1.555, 1.528], [7.655, 4.205, 7.714], [0.748, 7.607, 7.977], [1.266, 10.207, 5.119], [9.026, 3.66, 4.271], [1.842, 2.0, 9.417], [2.615, 6.2, 9.505], [4.409, 3.965, 8.867]], "Sn": [[5.942, 0.407, 9.649], [4.735, 5.806, 2.012], [8.041, 5.544, 4.101], [9.714, 8.793, 8.287], [7.865, 1.07, 3.376], [2.374, 0.263, 8.481], [10.425, 3.687, 2.835], [6.701, 9.068, 1.718]], "Zn": [[7.11, 3.297, 1.425], [8.94, 8.721, 4.623], [4.683, 8.273, 7.222], [6.724, 7.533, 9.361], [10.34, 0.429, 6.072], [2.564, 10.404, 1.3], [1.447, 5.674, 8.063], [1.739, 7.945, 9.949], [3.601, 5.362, 5.292], [0.475, 10.131, 3.381], [2.937, 7.9, 3.659], [0.321, 6.797, 2.557], [9.032, 5.657, 7.66], [7.468, 2.973, 9.219], [9.753, 8.556, 1.002], [7.808, 6.013, 1.057], [4.831, 0.655, 2.687], [5.968, 4.993, 6.99], [0.341, 2.548, 8.365], [3.02, 2.958, 2.881], [1.507, 8.638, 6.417], [3.943, 2.704, 7.466], [1.434, 2.839, 5.631], [1.948, 5.571, 0.828]]}}, "structure_relaxed_by_dft": {"cubic_cell_side_angstrom": 10.565, "positions_angstrom": {"Ga": [[4.389, 5.635, 9.462], [0.636, 5.836, 5.196], [5.408, 3.197, 4.434], [5.714, 8.177, 4.441], [9.856, 4.12, 10.279]], "In": [[9.713, 0.895, 0.523], [8.306, 3.035, 6.142], [3.825, 2.667, 10.359], [3.339, 0.065, 5.242], [6.959, 10.411, 6.703]], "O": [[6.424, 9.997, 3.482], [2.546, 1.557, 6.702], [7.21, 1.213, 8.25], [9.334, 0.172, 4.29], [3.733, 4.553, 0.703], [1.016, 5.192, 3.51], [0.476, 10.333, 7.844], [1.81, 4.798, 6.249], [7.434, 7.43, 4.593], [5.559, 6.43, 0.108], [4.28, 1.091, 8.784], [9.03, 2.359, 2.027], [9.416, 9.678, 9.997], [5.287, 6.548, 7.965], [0.495, 7.098, 0.578], [3.11, 9.409, 7.152], [6.313, 2.31, 2.918], [0.615, 4.07, 0.98], [7.852, 7.858, 0.683], [8.833, 9.429, 6.535], [2.537, 9.618, 10.064], [7.138, 1.508, 5.361], [6.72, 4.467, 5.182], [8.038, 0.032, 1.576], [6.149, 9.262, 8.533], [4.26, 7.134, 5.079], [9.433, 5.919, 5.706], [9.209, 5.582, 2.483], [6.133, 2.258, 10.55], [0.634, 10.488, 1.548], [10.469, 4.636, 8.599], [5.353, 9.462, 5.789], [4.147, 4.395, 3.479], [4.542, 3.829, 6.054], [10.241, 2.331, 6.576], [4.187, 1.707, 4.281], [8.431, 7.241, 8.516], [2.962, 6.754, 2.053], [9.987, 8.384, 3.021], [9.437, 2.358, 9.678], [6.63, 5.1, 2.417], [3.324, 9.757, 3.204], [5.518, 7.666, 2.63], [1.474, 7.427, 4.926], [5.318, 10.102, 0.754], [1.211, 2.499, 3.748], [8.074, 4.45, 0.022], [3.434, 1.598, 1.522], [7.622, 4.218, 7.701], [0.716, 7.589, 7.956], [1.269, 10.174, 5.125], [9.001, 3.651, 4.29], [1.873, 2.028, 9.399], [2.622, 6.209, 9.423], [4.553, 3.924, 8.771]], "Sn": [[5.965, 0.404, 9.631], [4.747, 5.818, 1.994], [8.007, 5.528, 4.104], [9.674, 8.791, 8.284], [7.842, 1.074, 3.38], [2.372, 0.266, 8.469], [10.39, 3.682, 2.839], [6.69, 9.047, 1.712]], "Zn": [[7.117, 3.299, 1.429], [8.935, 8.689, 4.619], [4.641, 8.207, 7.216], [6.686, 7.491, 9.319], [10.307, 0.43, 6.065], [2.565, 10.372, 1.316], [1.444, 5.662, 8.021], [1.749, 7.924, 9.891], [3.547, 5.33, 5.206], [0.492, 10.11, 3.386], [2.908, 7.879, 3.631], [0.341, 6.763, 2.541], [8.999, 5.66, 7.652], [7.42, 3.002, 9.202], [9.773, 8.569, 1.011], [7.785, 6.022, 1.056], [4.834, 0.654, 2.649], [5.881, 4.947, 7.012], [0.339, 2.54, 8.364], [2.964, 2.812, 2.998], [1.473, 8.609, 6.408], [3.915, 2.696, 7.422], [1.401, 2.824, 5.658], [1.949, 5.558, 0.78]]}}, "run_times": ["r²SCAN response to a field in our DFT code, 4 runs (97 atoms): 25 to 33 s each on one H100."]}